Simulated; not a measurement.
{"formula": "BaSe2", "space_group": "C2/c", "property": "refractive index and optical absorption", "method": {"name": "r²SCAN+rVV10 by independent particles, moved to HSE06's gap, without excitons, local fields, phonons or spin–orbit coupling", "program": "dft", "known_error": "In our tests on 54 crystals with direct gaps over 1.2 eV, it missed the refractive index measured below the gap by 3% on average, while Abbe numbers were about a quarter too high, and absorption near the edge was often only half the measured."}, "notes": ["Local fields, which are strong in a molecule or a molecular ion, would lower the index most along its bonds, and can halve the birefringence.", "The onsets share the error of HSE06's gap. In our tests on 150 semiconductors to which it gave 1 to 4 eV, HSE06 missed the measured gap by 0.3 eV on average, and was up to about 1 eV too narrow in ionic ones.", "Coordinates of k are in the reciprocal axes of the conventional cell."], "caution": "The crystal's structure or ground state is in some doubt; see the notes after the results.", "structure": {"cell": {"a": 9.774, "b": 4.917, "c": 9.314, "beta": 117.89}, "sites": [["Ba", "4e", 0, 0.128, 0.25], ["Se", "8f", 0.1567, 0.3711, 0.0271]], "relaxed_in": "r²SCAN+rVV10", "starting_structure": "a measured one from the Crystallography Open Database"}, "values": {"refractive_index_at_long_wavelengths": 2.51, "electronic_permittivity": 6.32, "refractive_index_at_589_nm": 3.21, "refractive_index_at_589_nm_by_polarisation": {"perpendicular to the ab plane": 2.25, "along b": 2.93, "along a": 4.15}, "birefringence_at_long_wavelengths": 0.848, "birefringence_at_589_nm": 1.903, "abbe_number": null, "onset_of_direct_absorption_at_1_per_μm_eV": 1.97, "onset_above_band_gap_eV": 0.33, "onset_of_direct_absorption_at_10_per_μm_eV": 2.24, "direct_absorption_at_589_nm_per_μm": 2.4, "efficiency_of_an_ideal_solar_cell_0.5_μm_thick_by_direct_absorption_percent": 19.1}, "ground_state": {"method": "r²SCAN+rVV10", "program": "dft", "energy_above_hull_meV_per_atom": 11, "magnetic_order": "none"}, "notes_on_the_results": {"notes": ["Every transition is moved up by 0.61 eV, which makes the least direct gap 1.72 eV, as in HSE06. The band gap in HSE06 is 1.64 eV, and without phonons nothing is absorbed between the two.", "The transition across r²SCAN+rVV10's least direct gap, at the zone-boundary point k = (0.5, 0.5, −0.5), is forbidden or nearly so: its Kane energy 2|p|²/m is under 0.01 eV. The first transition at that point whose mean Kane energy is 1 eV or more lies 0.70 eV higher.", "Some polarisation reaches 1 per μm at 1.95 eV, and at 2.15 eV all of them do, a spread of 0.19 eV.", "Up to 9 eV, the mean ε₂, smoothed, has peaks of 7.8 at 2.4 eV, 9.8 at 4.4 eV and 6.4 at 5.7 eV.", "Light of 589 nm lies above the direct gap, so the index there is the real part of a complex one, which we haven't tested and which can change fast with the wavelength. The mean index doesn't rise from 656 nm to 486, where it is 2.93 and 2.02, so it has no Abbe number.", "Sunlight (AM1.5G) offers 24.4 mA/cm² above the band gap of 1.64 eV, of which a film 500 nm thick on a mirror, with no reflection at its front, absorbs 15.6. With only the radiative loss of a perfect absorber with that gap, a film's efficiency would be 19.1%.", "The remaining notes are on the crystal's structure and ground state.", "Only estimates put some other structures of this formula higher, so one may still be lower. They rest partly on a stored DFT result in the DFT code's r²SCAN, shifted by a fit to the scale of the DFT code's r²SCAN+rVV10, and partly on a structure that a learned potential relaxed, and DFT didn't.", "At its size, the gap in r²SCAN+rVV10 is typically 20 to 40% too narrow, by our tests, and can be under half the real one."]}, "run_times": {"this_property": ["HSE06 single point with band energies (6 atoms, 81 k-points, bands at 7 k-points): 96 s on 16 vCPUs (AMD EPYC).", "r²SCAN+rVV10 single point with independent-particle optics, 2 runs (6 atoms, 98 k-points): 19 s (1 k-point for the optics, 21 empty bands) and 5.1 min (45 empty bands) on 4 vCPUs (AMD EPYC).", "Together these used 47 vCPU-minutes."]}}